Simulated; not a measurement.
{"formula": "Mg7Zn3", "space_group": "P6_3mc", "property": "electric field gradients and quadrupole couplings", "method": {"name": "r²SCAN", "program": "dft", "known_error": "In our tests on 74 crystals, 83 quadrupole couplings of various elements lay typically 10% from the measured ones, and within 25% four times in five, though small ones can be far off."}, "notes": ["The gradients are for atoms at rest. Vzz is the tensor's principal value of largest size. A coupling is the size of eQVzz/h, for the isotope's tabulated quadrupole moment Q (Stone, IAEA, INDC(NDS)-0833, 2021). A site's number counts its element's sites in the structure's order."], "caution": "Some of these results are doubtful; see the notes after them.", "structure": {"cell": {"a": 8.286, "c": 6.781}, "sites": [["Mg", "2b", "1/3", "2/3", 0], ["Mg", "6c", 0.1244, 0.8756, 0.0575], ["Mg", "6c", 0.4632, 0.5368, 0.3513], ["Zn", "6c", 0.2209, 0.7791, 0.6741]], "relaxed_in": "r²SCAN", "starting_structure": "a calculated one from the Alexandria database"}, "values": {"sites": {"Mg1": {"Vzz_1e21_V_per_m2": -1.03, "asymmetry": 0.0, "isotope": "25Mg", "quadrupole_coupling_size_MHz": 4.94, "highest_NQR_line_MHz": 1.48}, "Mg2": {"Vzz_1e21_V_per_m2": 1.27, "asymmetry": 0.07, "isotope": "25Mg", "quadrupole_coupling_size_MHz": 6.1, "highest_NQR_line_MHz": 1.83}, "Mg3": {"Vzz_1e21_V_per_m2": -0.63, "asymmetry": 0.21, "isotope": "25Mg", "quadrupole_coupling_size_MHz": 3.01, "highest_NQR_line_MHz": 0.896}, "Zn": {"Vzz_1e21_V_per_m2": -0.5, "asymmetry": 0.6, "Vzz_axis": "at 14° to its shortest bond (to Mg)", "isotope": "67Zn", "quadrupole_coupling_size_MHz": 1.47, "highest_NQR_line_MHz": 0.417}}}, "ground_state": {"method": "r²SCAN", "program": "dft", "energy_above_hull_meV_per_atom": 43, "magnetic_order": "none"}, "notes_on_the_results": {"notes": ["At Zn, a coarser mesh of k-points changes the gradient by 13%.", "At Mg1, Mg2 and Mg3, a coarser mesh of k-points may change the gradient by up to a quarter, or by 0.04 × 10²¹ V/m² where it is small."]}, "run_times": {"this_property": ["r²SCAN single point with electric field gradients, 2 runs (20 atoms): 27 s (288 k-points) and 30 s (640 k-points) on 16 vCPUs (Intel Xeon)."]}}